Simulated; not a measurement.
{"formula": "Mg3MoN4", "space_group": "C2/m", "property": "lattice thermal conductivity", "of": {"temperature_K": 600}, "method": {"name": "the phonons' Boltzmann equation with three-phonon, four-phonon and isotope scattering, and wave-like tunnelling between branches, on forces from r²SCAN", "program": "The DFT code, phono3py 4.13 and FourPhonon 1.3, with our own scripts for the force constants", "known_error": "In our test of r²SCAN near 300 K on 44 crystals that are bonded in three dimensions, it lay typically 13% above single crystals' measured values and 50% above polycrystals', and one in ten was off by a factor of 2."}, "notes": ["The crystal is taken as perfectly ordered, and any mixing of its elements on one kind of site, as in a solid solution, would usually lower the conductivity, and greatly if their masses differ widely.", "The conductivity is a mean over directions, for the perfect lattice as it is at 0 K, whether or not that survives to this temperature.", "The force constants were fitted to the forces in 86 randomly displaced supercells, with Born charges found by perturbation theory with r²SCAN.", "The strongest bonds set the cubic forces' share, which says little of a loosely held atom.", "The carriers' medians are weighted by the heat that each mode carries, and that of the free path needn't be the product of the other two. These medians follow whichever modes still carry the heat, so more scattering can raise them.", "Branches are counted from the lowest at each wavevector.", "The phonons' mesh has 490 wavevectors, and a listed mode's share of the heat is that of all its equivalent wavevectors together. The modes nearest Γ also stand for the longer waves that the mesh misses, so their shares, and those of the lowest frequencies, depend on the mesh.", "Tunnelling between branches is in the conductivity, and is left out of the shares of the heat and of the medians.", "The grains' walls are taken to scatter every phonon. The values by axis within one grain have the bulk crystal's tunnelling.", "An element's sites are numbered in the order in which the structure lists them.", "Wavevectors q are in the reciprocal axes of the conventional cell.", "The remaining notes are on the crystal's structure and ground state.", "The gap in r²SCAN is typically 20 to 30% too narrow, by our tests."], "caution": "The crystal's structure or ground state is in some doubt; see the notes after the results.", "values": {"conductivity_W_per_m_K": 8.1, "conductivity_by_axis_W_per_m_K": {"a": 9.1, "b": 7.0, "c": 8.1}, "isotopically_pure_conductivity_W_per_m_K": 8.2, "conductivity_in_100_nm_grains_W_per_m_K": 5.5, "conductivity_by_axis_within_one_100_nm_grain_W_per_m_K": {"a": 6.6, "b": 4.8, "c": 5.0}, "frequency_below_which_heat_is_carried_in_100_nm_grains_cm-1": {"50%": 101, "90%": 273}, "percent_of_heat_by_the_lowest_three_branches_in_100_nm_grains": 72, "lattice_thermal_diffusivity_mm2_per_s": 2.6, "isochoric_heat_capacity_MJ_per_m3_K": 3.08, "heat_carriers": {"median_free_path_nm": 40, "median_speed_km_per_s": 4.2, "median_lifetime_ps": 8.6, "percent_of_heat_capacity_that_carries_half_the_heat": 0.66}, "frequency_below_which_heat_is_carried_cm-1": {"50%": 81, "90%": 201}, "percent_of_heat_by_frequency_cm-1": {"0 to 50": 24, "50 to 100": 41, "100 to 150": 19, "150 to 200": 6, "200 to 250": 2, "250 to 300": 2, "300 to 350": 2, "over 350": 4}, "percent_of_heat_by_branch": {"1": 27, "2": 37, "3": 17, "4": 4, "5": 3, "6": 1, "7 to 48": 11}, "modes_that_carry_the_most_heat": [{"branch": 1, "at": "q = (0, 0, 1/7)", "equivalent_wavevectors": 2, "frequency_cm-1": 27, "speed_km_per_s": 3.4, "lifetime_ps": 140, "percent_of_heat": 3.8}, {"branch": 2, "at": "q = (0, 1/7, 0)", "equivalent_wavevectors": 2, "frequency_cm-1": 35, "speed_km_per_s": 5.2, "lifetime_ps": 57, "percent_of_heat": 3.0}, {"branch": 2, "at": "q = (1/5, 0, 0)", "equivalent_wavevectors": 2, "frequency_cm-1": 38, "speed_km_per_s": 5.2, "lifetime_ps": 45, "percent_of_heat": 2.6}, {"branch": 3, "at": "q = (0, 0, 1/7)", "equivalent_wavevectors": 2, "frequency_cm-1": 60, "speed_km_per_s": 7.5, "lifetime_ps": 19, "percent_of_heat": 2.5}, {"branch": 2, "at": "q = (0, 0, 1/7)", "equivalent_wavevectors": 2, "frequency_cm-1": 40, "speed_km_per_s": 5.2, "lifetime_ps": 37, "percent_of_heat": 2.4}, {"branch": 2, "at": "q = (0, 1/7, 1/7)", "equivalent_wavevectors": 4, "frequency_cm-1": 53, "speed_km_per_s": 5.2, "lifetime_ps": 22, "percent_of_heat": 2.2}, {"branch": 2, "at": "q = (1/5, 1/7, 0)", "equivalent_wavevectors": 4, "frequency_cm-1": 46, "speed_km_per_s": 4.8, "lifetime_ps": 24, "percent_of_heat": 2.0}, {"branch": 1, "at": "q = (0, 1/7, 1/7)", "equivalent_wavevectors": 4, "frequency_cm-1": 36, "speed_km_per_s": 3.5, "lifetime_ps": 39, "percent_of_heat": 1.8}], "heat_capacity_weighted_anharmonic_linewidth_percent_of_frequency": 2.7, "cubic_forces_at_classical_thermal_displacements_percent_of_harmonic": 20, "four_phonon_percent_of_heat_carrying_phonons_scattering": 9, "tunnelling_percent_of_conductivity": 9}, "structure": {"cell": {"a": 9.08, "b": 7.12, "c": 6.028, "beta": 90.48}, "sites": [["Mg", "4i", 0.1138, 0, 0.3238], ["Mg", "8j", 0.1175, 0.2678, 0.8317], ["Mo", "4i", 0.3316, 0, 0.6696], ["N", "4i", 0.1247, 0, 0.682], ["N", "4i", 0.3568, 0, 0.3663], ["N", "8j", 0.1234, 0.2755, 0.18]], "relaxed_in": "r²SCAN", "starting_structure": "a calculated one from the Materials Project"}, "ground_state": {"method": "r²SCAN", "program": "dft", "energy_above_hull_meV_per_atom": 30, "magnetic_order": "none"}, "notes_on_the_results": {"notes": ["The conductivity would be 13% higher without four-phonon scattering, and unchanged in the relaxation-time approximation.", "Our own correction for the longest sound waves, which phono3py's mesh samples poorly, gives 14% of the conductivity.", "Tunnelling isn't calculated again for the mean values without four-phonon scattering, with one isotope of each element and in grains, but is held at 0.70 W/(m K).", "By the fitted force constants, the lowest optical mode at Γ is 129 cm⁻¹, moving the atoms mostly along b, with 40% of its kinetic energy on Mo, 35% on Mg (20% on Mg2 and 15% on Mg1) and 25% on N (16% on N3); and the lowest mode of the waves that double the cell, at q = (0, 0, 1/2), is 75 cm⁻¹, moving the atoms mostly along b, with 44% of its kinetic energy on Mo, 31% on Mg (19% on Mg2 and 12% on Mg1) and 25% on N (13% on N3).", "A separate calculation of its harmonic spectrum, by frozen waves, found no imaginary mode at its own wavevectors.", "The remaining notes are on the crystal's structure and ground state.", "The crystal lies 30 meV per atom above another structure of this formula, one from the Materials Project in space group Pmn2_1."]}, "run_times": {"this_property": ["Drawing of randomly displaced supercells: 2 s on 4 vCPUs (Intel Xeon).", "r²SCAN single point, 66 runs: from 7 s (64 atoms, 6 k-points) to 23 s (80 atoms, 9 k-points) on 16 vCPUs, summing to 14 min.", "r²SCAN single point, 24 runs: from 11 s (48 atoms, 4 k-points) to 28 s (64 atoms, 4 k-points) on 4 vCPUs (AMD EPYC), summing to 7.6 min.", "r²SCAN DFPT permittivity and Born charges with their ground state (16 atoms, 90 k-points, further k-points of its own for the field's response): 16 s on 16 vCPUs (AMD EPYC).", "phono3py and FourPhonon, phonon Boltzmann transport with three-phonon scattering and randomly sampled four-phonon processes, after a fit of force constants to given forces (16 atoms, 490 three-phonon q-points): 5.5 min on 16 vCPUs (Intel Xeon).", "Together these used 5.8 vCPU-hours."]}}